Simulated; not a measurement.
{"formula": "PuGa2", "space_group": "P6/mmm", "property": "orbital make-up of the electronic states", "method": {"name": "r²SCAN, with Löwdin's projections of the states", "program": "our DFT code", "known_error": "In our tests on 61 crystals, our DFT code and VASP agreed within 0.05 eV on a centre and 1 point on a share nine times in ten, but another choice of orbitals often changes a share by 10 to 60% of itself, and typically moves a centre by 0.1 eV, or by 0.3 for an early metal's d and 0.7 for a metal's p."}, "notes": ["Our DFT code projects the states on free atoms' orbitals, made orthogonal by Löwdin's method, and our own script averages over energy, so counts and shares are approximate.", "A shell's centre is the mean energy of the middle 80% of its filled states, over all its element's atoms, and its marks are the means around their 10% and 90% points. Its count includes its share of the bonds, so a formally empty shell has one too.", "Energies are from the Fermi level, and states are counted down to −12 eV, or −17 for Pu 6d, Ga 4s and Ga 4p. A shell may have gaps between its marks, so its centre is a mean and needn't be a level. Weight in a distant band can pull a mark far out, and the centre too.", "In reality the 5f states of Pu are much changed by spin–orbit coupling and by correlation, which are left out, so their figures are only a rough guide.", "Densities of states are of both spins, and are converged to about 5%, except beside narrow peaks and in dips. Those at the Fermi level are averaged over about 0.1 eV, so beside a steep edge they take in its tail.", "The rest of the states lies in shells that aren't named, such as most elements' outer s, or in no orbital, as between the atoms. Most metals' empty p shells aren't projected on, so their neighbours' counts and shares take in part of that weight.", "The d shell of Pu is wide enough to take in part of the neighbours' states, so its weight in the filled states and at the Fermi level can be too high.", "The remaining notes are on the crystal's structure and ground state.", "A partly filled 5f shell has several states in r²SCAN, and a calculation can end in one that is up to 0.1 eV per atom above the lowest, with another gap and another ranking of the magnetic orders. In our tests, r²SCAN's volumes for metals with moments on plutonium ran from 6% too small to 10% too large.", "The ground state's moments on plutonium are the spins alone, without the orbital moments that spin–orbit coupling brings. The real moments on plutonium, and their order, may be quite different, and in many such metals they vanish.", "DFT can miss strong correlation in the 5f bands of plutonium, so the real states at the Fermi level may be quite different.", "r²SCAN can give a metal moments that are too large, or that the real one lacks, and can choose the wrong order."], "caution": "The crystal's structure or ground state is in some doubt; see the notes after the results.", "structure": {"cell": {"a": 4.521, "c": 3.441}, "sites": [["Pu", "1a", 0, 0, 0], ["Ga", "2d", "1/3", "2/3", 0.5]], "relaxed_in": "r²SCAN", "starting_structure": "a calculated one from the Materials Project"}, "values": {"filled_shells": {"Pu 6d": {"electrons_per_atom": 2.5, "centre_eV": -3.21, "lower_mark_eV": -7.6, "upper_mark_eV": -0.6}, "Pu 5f": {"electrons_per_atom": 5.5, "centre_eV": -0.94, "lower_mark_eV": -1.8, "upper_mark_eV": -0.2}, "Ga 4s": {"electrons_per_atom": 0.9, "centre_eV": -6.74, "lower_mark_eV": -8.9, "upper_mark_eV": -3.3}, "Ga 4p": {"electrons_per_atom": 1.8, "centre_eV": -2.86, "lower_mark_eV": -7.1, "upper_mark_eV": -0.8}}, "states_at_the_fermi_level_per_eV_per_atom": 0.75, "mean_states_per_eV_per_atom_in_ranges_from_the_fermi_level": {"−1.5 to 0 eV": 1.43, "−0.3 to 0 eV": 1.02, "0 to 0.3 eV": 0.98, "0 to 1.5 eV": 0.71}, "shares_at_the_fermi_level_percent": {"Pu 5f": 69, "Pu 6d": 14, "Ga 4p": 13, "Ga 4s": 2, "the rest": 2}, "states_at_the_fermi_level_per_eV_per_atom_of_its_element": {"Pu 6d": 0.32, "Pu 5f": 1.56, "Ga 4s": 0.022, "Ga 4p": 0.15}}, "ground_state": {"method": "r²SCAN", "program": "our DFT code", "energy_above_hull_meV_per_atom": 0, "magnetic_order": "ferromagnetic", "kind_of_order_is_decided_in_this_method": false}, "notes_on_the_results": {"notes": ["Within 1.5 eV of the Fermi level the density of states, per eV and atom and averaged over about 0.1 eV, is highest (2.91) at −0.85 eV. It stays above half of that from −1.13 to −0.68 eV. Within 1.5 eV of the Fermi level it is lowest (0.35) at +1.10 eV.", "The remaining notes are on the crystal's structure and ground state.", "The magnetic order is undecided, since the lowest states are too close to rank with confidence.", "Spin–orbit coupling takes the ground state's density of states at the Fermi level from 0.75 to 0.94 per eV per atom. So large a change may come from a sharp peak, and is then unreliable."]}, "run_times": {"this_property": ["Our DFT code, r²SCAN single point with density of states (3 atoms, 810 k-points, 5,491-point k-mesh for the density of states, spin-polarised): 41 s on 4 vCPUs (AMD EPYC)."]}}